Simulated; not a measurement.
{"property": "core-level binding energies and their shifts (XPS)", "surface": "bare Rh(111)", "species": "SiH(NMe2)3 (tris(dimethylamino)silane), adsorbed whole. Its Si is bonded to 2 Rh of the surface; 1 of its H is bonded to 1 Rh of the surface; 2 of its N are each bonded to 1 Rh of the surface.", "structure_from": "r²SCAN+rVV10 in our DFT code relaxed it, after a search with a learned potential. It's the lowest structure found in which the adsorbate stays whole, but the search also met a lower product of a reaction. In that functional it lies at -2.67 eV from the clean slab and the free adsorbate.", "series": ["Core levels after adsorption of the dimethylaminosilanes on bare Rh(111), changing the number of amino groups", "Core levels after adsorption of SiH(NMe2)3 on the close-packed faces of bare metals, changing the metal"], "slab": "The slab was cut from the bulk crystal, with 4 atomic layers. The lowest 2 are held at the bulk's places. Here its cell has 64 Rh, Si, 19 H, 6 C and 3 N in all, on 0.99 nm², which makes 1.01 of the added species per nm².", "definition": "A binding energy is the energy that takes one electron out of that atom's core shell, with the other electrons relaxed and the nuclei held, as in the main line of an X-ray photoelectron spectrum (XPS). It counts from the Fermi level. For a shift from a gas, the clean face's work function is added. A shift is this line less the other, so that a positive one is a higher binding energy. Its initial-state part is the change in the depth of the shell's Kohn–Sham level without a hole, and its final-state part is the rest, which is negative where the hole is better screened. Satellites, multiplets and vibrations are left out.", "method": "Plane-wave PAW DFT in VASP 6.6.1, in r²SCAN, RPBE and PBEsol, all on that one structure, with a cutoff of 450 eV, real-space projectors, Gaussian smearing of 0.15 eV, a Γ-centred 3×3 mesh, and the Coulomb kernel cut off across the vacuum. The PAW files are Rh, Si_GW, H, C and N_GW. Each energy is the difference of two self-consistent total energies, with and without the hole (ΔSCF). The hole is spherical and has no spin, and the rest of the core is frozen. The runs have no spin. The electron goes to the Fermi level. Our own classical correction, for a charge and its mirror image with the calculated dipole, takes out the repulsion of the hole's periodic images. Charges are Bader's, from critic2, and count the hole's own. They're only a rough guide to a shift, since a hole makes its atom's basin swell, and the border between two atoms of one element moves easily. So a species' gain of Bader electrons overstates what the hole draws from the slab, most of all where its atom is bonded to the surface. A bond here is a distance within about 0.4 Å of the sum of two covalent radii. For H that is 0.3 Å, but one of the species' that bridges to the surface stays bonded until it's about a fifth further off than in the free molecule.", "scale": "The calculation gives only differences, so each functional is made to match one measured line of each element, which no shift depends on: Si 2p3/2 at 107.1 eV in SiH4 gas (our estimate from the 107.3 eV that Ozaki et al., 2016 give for Si 2p, which we take for the doublet's centre); N 1s at 405.52 eV in NH3 gas (as given by Jana and Herbert, 2023); C 1s at 290.84 eV in CH4 gas (as given by Wang and Chong, 2025); Rh 3d5/2 at 307.2 eV from the Fermi level in rhodium (as given by the X-Ray Data Booklet).", "known_errors": "Our lab check was on faces of metals, clean and with atoms or small molecules. r²SCAN missed 19 measured shifts of the substrate's own top atoms by 0.07 eV on average, or 20% of their mean size (RPBE by 0.06 eV and PBEsol by 0.06 eV), and by 0.1 at most, and had the right sign in 15 of the 15 of 0.2 eV or more. It missed 34 binding energies by 0.20 eV on average, or 0.05% (RPBE by 0.26 eV and PBEsol by 0.27 eV), and by 0.7 at most. In a change of those from one species or surface to another it missed by 0.29 eV, or 23% of the changes' mean size. That met our own marks. It had no case like this one, with such a species on this sort of substrate, so these values' errors may be larger. On the molecules by which we chose the PAW files, r²SCAN's shifts differed on average from those of all-electron PySCF, whose whole core relaxes, by 0.18 eV for Si (7%; 6 molecules; 0.11 eV in the final-state part alone), 0.04 eV for N (1%; 8 molecules; 0.02 eV in the final-state part alone) and 0.05 eV for C (1%; 10 molecules; 0.03 eV in the final-state part alone). No all-electron calculation has tested the frozen core of Rh. In tests on Al, Cu or Ru, a line moved by 0.02 eV on average and 0.07 at most with the holes twice as far apart, at the same coverage (6 holes, in PBEsol); by 0.01 eV on average and 0.02 at most with a finer k-mesh (6 holes, in PBEsol); by 0.04 eV on average and 0.14 at most with a cutoff of 600 eV and exact projectors (6 holes, in r²SCAN). At the top of a tall species the holes' distance moved one by 0.11 eV. No thicker slab of a metal was tested. No shift of a surface species from a free molecule was checked against measurements, and such a one also has the error of the face's vacuum level. The lines are for this coverage, and include the field of the species in the other cells. In three PBEsol tests outside metals, a quarter of the coverage moved a line by 0.14 to 0.37 eV, or 14 to 27% of the species' change to the vacuum level. A line also depends on its structure: bonds 0.02 Å shorter moved one molecule's Hf 4f by 0.22 eV.", "doubts_on_the_structure": ["It counts as whole, but has 1 Si–N bond stretched by over 18%, and so has gone part of the way to a reaction."], "substrate": {"about": "Its own lines are of a hole in a supercell of 64 atoms of the bulk crystal, at the slab's calculated lattice. The scales' crystals have lattices of their own, so even a pure metal's line can differ a little from the one that sets its scale.", "binding_energy_eV": {"Rh 3d5/2": {"r²SCAN": 307.22, "RPBE": 307.22, "PBEsol": 307.22}}, "clean_face's_work_function_eV": {"r²SCAN": 5.14, "RPBE": 4.97, "PBEsol": 5.29}, "work_function_with_the_species_in_r²SCAN_eV": 3.8}, "lines": [{"line": "Si 2p3/2", "atom": "Si1", "which_is": "Si in SiH(NMe2)3, bonded to H and 3 N, and to 2 Rh of the surface", "atoms_like_it_with_itself": 1, "bond_lengths_ang": {"H": [1.74], "N": [1.76, 2.02, 2.02], "surface Rh": [2.29, 2.58]}, "height_over_the_clean_face's_outermost_heavy_atom_ang": 2.1, "binding_energy_eV": {"r²SCAN": 100.35, "RPBE": 100.36, "PBEsol": 100.35}, "shifts": [{"from": "free SiH(NMe2)3's Si bonded to H and 3 N", "eV": {"r²SCAN": -0.68, "RPBE": -0.73, "PBEsol": -0.45}, "initial-state_part_in_r²SCAN_eV": 2.33, "final-state_part_in_r²SCAN_eV": -3.01}], "in_r²SCAN": {"bader_charge_without_and_with_the_hole_e": [2.44, 1.53], "species'_gain_of_bader_electrons_with_the_hole": 1.26, "correction_for_the_hole's_images_already_included_eV": -0.01}}, {"line": "N 1s", "atom": "N2", "which_is": "N in SiH(NMe2)3, bonded to 2 C and Si, and to Rh of the surface", "atoms_like_it_with_itself": 2, "bond_lengths_ang": {"C": [1.47, 1.47], "Si": [2.02], "surface Rh": [2.11]}, "height_over_the_clean_face's_outermost_heavy_atom_ang": 2.2, "binding_energy_eV": {"r²SCAN": 398.18, "RPBE": 398.24, "PBEsol": 398.38}, "shifts": [{"from": "free SiH(NMe2)3's N bonded to 2 C and Si", "eV": {"r²SCAN": -0.42, "RPBE": -0.48, "PBEsol": -0.24}, "initial-state_part_in_r²SCAN_eV": 2.6, "final-state_part_in_r²SCAN_eV": -3.02}], "in_r²SCAN": {"bader_charge_without_and_with_the_hole_e": [-1.24, -1.21], "species'_gain_of_bader_electrons_with_the_hole": 0.76, "correction_for_the_hole's_images_already_included_eV": -0.01}}, {"line": "C 1s", "atom": "C3", "which_is": "C in SiH(NMe2)3, bonded to 3 H and N", "atoms_like_it_with_itself": 6, "bond_lengths_ang": {"H": [1.09, 1.1, 1.1], "N": [1.47]}, "height_over_the_clean_face's_outermost_heavy_atom_ang": 2.8, "binding_energy_eV": {"r²SCAN": 284.92, "RPBE": 284.9, "PBEsol": 284.84}, "shifts": [{"from": "free SiH(NMe2)3's C bonded to 3 H and N", "eV": {"r²SCAN": -1.07, "RPBE": -1.18, "PBEsol": -0.99}, "initial-state_part_in_r²SCAN_eV": 1.35, "final-state_part_in_r²SCAN_eV": -2.42}], "in_r²SCAN": {"bader_charge_without_and_with_the_hole_e": [0.28, -0.79], "species'_gain_of_bader_electrons_with_the_hole": 0.59, "range_of_the_like_atoms'_initial-state_shifts_from_this_one_eV": [-0.18, 0.2], "correction_for_the_hole's_images_already_included_eV": -0.03}}, {"line": "N 1s", "atom": "N4", "which_is": "N in SiH(NMe2)3, bonded to 2 C and Si", "atoms_like_it_with_itself": 1, "bond_lengths_ang": {"C": [1.44, 1.44], "Si": [1.76]}, "height_over_the_clean_face's_outermost_heavy_atom_ang": 3.6, "binding_energy_eV": {"r²SCAN": 397.86, "RPBE": 397.9, "PBEsol": 397.98}, "shifts": [{"from": "free SiH(NMe2)3's N bonded to 2 C and Si", "eV": {"r²SCAN": -0.76, "RPBE": -0.84, "PBEsol": -0.65}, "initial-state_part_in_r²SCAN_eV": 1.17, "final-state_part_in_r²SCAN_eV": -1.93}], "in_r²SCAN": {"bader_charge_without_and_with_the_hole_e": [-1.53, -1.32], "species'_gain_of_bader_electrons_with_the_hole": 0.75, "correction_for_the_hole's_images_already_included_eV": -0.11}}, {"line": "Rh 3d5/2", "atom": "Rh5", "which_is": "surface Rh bonded to H and 9 Rh, and to Si of the species", "atoms_like_it_with_itself": 1, "bond_lengths_ang": {"H": [1.69], "Rh": "2.66 to 2.76", "species Si": [2.58]}, "height_over_the_clean_face's_outermost_heavy_atom_ang": 0.1, "binding_energy_eV": {"r²SCAN": 307.2, "RPBE": 307.16, "PBEsol": 307.14}, "shifts": [{"from": "the substrate's own line", "eV": {"r²SCAN": -0.02, "RPBE": -0.06, "PBEsol": -0.08}, "initial-state_part_in_r²SCAN_eV": -0.23, "final-state_part_in_r²SCAN_eV": 0.21}], "in_r²SCAN": {"bader_charge_without_and_with_the_hole_e": [-0.04, -0.15], "correction_for_the_hole's_images_already_included_eV": 0.0}}, {"line": "Rh 3d5/2", "atom": "Rh6", "which_is": "surface Rh bonded to 9 Rh, and to N of the species", "atoms_like_it_with_itself": 2, "bond_lengths_ang": {"Rh": "2.68 to 2.75", "species N": [2.1]}, "height_over_the_clean_face's_outermost_heavy_atom_ang": 0.1, "binding_energy_eV": {"r²SCAN": 307.22, "RPBE": 307.18, "PBEsol": 307.17}, "shifts": [{"from": "the substrate's own line", "eV": {"r²SCAN": 0.0, "RPBE": -0.04, "PBEsol": -0.05}, "initial-state_part_in_r²SCAN_eV": -0.21, "final-state_part_in_r²SCAN_eV": 0.21}], "in_r²SCAN": {"bader_charge_without_and_with_the_hole_e": [0.15, 0.02], "correction_for_the_hole's_images_already_included_eV": 0.0}}, {"line": "Rh 3d5/2", "atom": "Rh7", "which_is": "surface Rh bonded to 9 Rh, and to Si of the species", "atoms_like_it_with_itself": 1, "bond_lengths_ang": {"Rh": "2.64 to 2.76", "species Si": [2.29]}, "height_over_the_clean_face's_outermost_heavy_atom_ang": 0.0, "binding_energy_eV": {"r²SCAN": 307.07, "RPBE": 307.04, "PBEsol": 307.01}, "shifts": [{"from": "the substrate's own line", "eV": {"r²SCAN": -0.15, "RPBE": -0.18, "PBEsol": -0.21}, "initial-state_part_in_r²SCAN_eV": -0.43, "final-state_part_in_r²SCAN_eV": 0.28}], "in_r²SCAN": {"bader_charge_without_and_with_the_hole_e": [-0.46, -0.51], "correction_for_the_hole's_images_already_included_eV": 0.0}}], "agreement_of_the_functionals": {"shifts_whose_sign_they_agree_on": 5, "shifts_whose_sign_they_disagree_on": 0, "other_shifts_within_0.1_eV_of_zero_in_one_or_more": 2, "their_mean_span": "0.16 eV, or 35% of the shifts' mean size"}, "clean_face's_top_atoms'_binding_energies_in_r²SCAN_eV": ["Rh bonded to 9 Rh, 0.0 Å deep: 306.79", "Rh bonded to 12 Rh, 2.2 Å deep: 307.41"], "structure": {"about": "In Å, with z along the outward normal. The atoms with lines are numbered, and the rest of the species and the slab's nearest atoms follow.", "cell_ang": [[10.714, 0.0, 0.0], [-5.357, 9.279, 0.0], [0.0, 0.0, 22.0]], "atoms": ["Si1 0.00 0.00 0.00", "N2 1.89 -0.68 0.15", "C3 -2.73 0.72 0.77", "N4 -0.43 -0.73 1.54", "Rh5 0.86 1.44 -1.96", "Rh6 -1.84 1.42 -1.93", "Rh7 -0.52 -0.94 -2.02", "H 0.85 1.49 -0.27", "C -1.31 2.61 0.77", "N -1.54 1.30 0.15", "H -0.42 3.10 0.35", "H -1.15 2.49 1.85", "H -2.17 3.27 0.62", "H -2.60 0.66 1.86", "H -2.91 -0.29 0.39", "H -3.61 1.34 0.56", "C -0.08 -0.10 2.78", "C -1.14 -1.98 1.70", "H 0.45 0.84 2.62", "H 0.56 -0.74 3.40", "H -0.98 0.12 3.39", "H -0.55 -2.71 2.26", "H -1.39 -2.41 0.72", "H -2.09 -1.83 2.25", "C 1.98 -2.01 0.78", "C 2.90 0.18 0.79", "H 1.20 -2.67 0.39", "H 1.84 -1.92 1.87", "H 2.96 -2.46 0.58", "H 3.90 -0.24 0.65", "H 2.88 1.18 0.36", "H 2.70 0.25 1.87", "Rh 2.19 -0.90 -1.93", "Rh -0.50 3.76 -2.07", "Rh 3.55 1.43 -2.07", "Rh -3.19 -0.92 -2.06", "Rh 0.84 -3.24 -2.07", "Rh -1.83 -3.23 -2.06", "Rh 2.20 3.75 -2.06", "Rh -0.49 -2.46 -4.22", "Rh -1.82 -0.13 -4.20", "Rh 0.84 -0.14 -4.20", "Rh -3.18 3.74 -2.06", "Rh 2.18 2.17 -4.19", "Rh -4.52 1.42 -2.06", "Rh -0.49 2.17 -4.20", "Rh -3.15 2.17 -4.19", "Rh -1.82 6.05 -2.07", "Rh -5.84 -0.91 -2.06"]}, "run_times": ["the ground state of a slab in VASP, in PBEsol and then RPBE and then r²SCAN (93 atoms): 1,843 s on 16 vCPUs (Intel Xeon).", "a core hole of a slab in VASP, in PBEsol and then RPBE and then r²SCAN, 7 runs (93 atoms): 1,693 to 2,969 s each on 16 vCPUs (AMD EPYC, Intel Xeon)."]}